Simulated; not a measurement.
{"subject": "Diffusion of one Co adatom on one layer of pseudomorphic Zn on Cu(111)", "series": ["Adatoms on one layer of pseudomorphic Zn on Cu(111), in which the adatom changes", "Co adatoms on Cu(111), with a pseudomorphic cap beneath them, in which the cap changes"], "substrate": "The cell has Cu₄₈Zn₁₆ and one adatom, in 10.07 × 10.07 Å at 60°, and is 21.7 Å high. It was cut from the fcc crystal (a = 3.561 Å in r²SCAN+rVV10), with close-packed rows along x, and its lowest 32 atoms are held. The added element's arrangement is a chosen model, begun on the sites that continue the metal's own stacking, and wasn't compared with others, such as mixed, clustered or misfitted ones. The clean slab was relaxed in each semilocal method, also from one random shake, which found nothing lower by over 0.02 eV. No other reconstruction was tried, whatever the real face does.", "method": {"r²SCAN+rVV10": "Plane-wave PAW in the DFT code, with a cutoff of 510 eV (the middle of a smooth one), 3 × 3 k-points centred on Γ, Gaussian smearing of 0.15 eV extrapolated to zero, and a dipole correction. Spin is collinear, with a free moment. Each site and saddle is converged to 0.03 eV/Å on DFT's own forces, and each saddle's DFT curvature along its path is negative or nearly zero, unless a doubt says otherwise. Forces had an SCF tolerance of 1e-6 eV an atom, which is looser than the default. Each energy had the default, and the program's search for lower electronic states.", "PBEsol": "Converged in the same way at its own lattice constant (+0.1%), with a cutoff of 420 eV. Its points began at r²SCAN+rVV10's, and it had no search of its own for other sites or paths.", "RPBE": "Converged in the same way at its own lattice constant (+3.2%), with a cutoff of 420 eV. Its points began at r²SCAN+rVV10's, and it had no search of its own for other sites or paths.", "search": "The learned potential PET-OMat-S v1.0.0, corrected to this case's 21 r²SCAN+rVV10 points, proposed the structures. From 6 unlike places it found 1 site and traced 2 paths between sites, and 6 exchanges with one surface atom, of which DFT followed the lowest if it came within about 0.6 eV of the hops. Every energy here is DFT's, but which sites a saddle joins, and the stability of each point in other directions, rest on that corrected potential. An exchange that DFT didn't follow can still end far below the adatom's lowest site.", "left_out": "The energies have no zero-point or thermal part, and no spin–orbit coupling. The cell is neutral, and the surface has no defects but those named."}, "known_errors": ["No measurement on a strained, capped, alloyed or partly covered metal was compared. Against 87 measured barriers on flat faces, mostly of metals, r²SCAN+rVV10's median error is 26% (0.08 eV), more often too high than too low, which misses our mark of 20%. Between cases that share an adatom or a substrate and differ by over 0.1 eV, it has the right order in 169 of 186 pairs, with a mean error of 47% of the mean difference. The measurements have errors too, and those of different laboratories sometimes differ severalfold. On the 67 that all three have, the median errors are 25% in r²SCAN+rVV10, 26% in PBEsol and 19% in RPBE.", "Against 26 measured adsorption energies of metal atoms, nearly all on metals, r²SCAN+rVV10's median error is 26% (0.53 eV; always guessing the measured median gives 15%), and it binds too strongly in 21. That misses our mark of 10%.", "A harder search from other starts, begun on another potential, was made for 24 random cases of this sort. It changed none of 31 barriers by over 0.03 eV, and 2 more had a value in only one of the searches. Rearranged structures are only met by chance, and it met one over 0.1 eV below the usual search's lowest in 1 of those cases. In one its lowest site was 1.6 eV (20%) higher.", "In 15 random cases on flat metals, two more layers with a finer k-mesh and more vacuum changed barriers by a mean of 0.01 eV (2% of their mean size) and at most 0.03 eV, and adsorption energies by a mean of 0.04 eV (1% or less of their mean size) and at most 0.14 eV. In 1 case the larger cell gave no barrier. In one more the two cells' lowest sites were unlike structures, 2.8 eV apart.", "In 11 random cases on flat metals, a wider cell changed barriers by a mean of 0.01 eV (3% of their mean size) and at most 0.07 eV, and adsorption energies by a mean of 0.04 eV (1% of their mean size) and at most 0.11 eV. In one more the two cells' lowest sites were unlike structures, 1.1 eV apart."], "meanings": "An adsorption energy is from the clean slab and the free atom, and is negative where the atom binds. A barrier for hopping is the highest saddle on the lowest route that was found from the adatom's lowest site to a copy of it, less that site's energy. A structure counts as rearranged, and not as a site, if an atom of the slab has left its place, or if the adatom lies over 2 Å below where it would touch the slab from above (by covalent radii).", "energies_eV": {"barrier for hopping, in the easiest direction": {"r²SCAN+rVV10": 0.045, "PBEsol": 0.062, "RPBE": 0.037}, "adsorption energy": {"r²SCAN+rVV10": -2.733, "PBEsol": -3.283, "RPBE": -2.268}}, "agreement_between_methods": ["The barrier for hopping spans 0.025 eV among these 3 methods, or 52% of their mean size.", "The adsorption energy spans 1.015 eV among these 3 methods, or 37% of their mean size.", "They agree on the sign of each energy that more than one of them gives."], "rates_per_second": {"about": "At 25, 100, 250 and 400 °C, for crossing one copy of that saddle from the site that its barrier counts from, by transition-state theory with no tunnelling or recrossing. Every method takes r²SCAN+rVV10's prefactors, which treat the adatom alone, on a held slab, as a quantum harmonic oscillator. The prefactors haven't been checked against measurements, and an error of 0.1 eV in a barrier changes a rate 49-fold at 25 °C and 5.6-fold at 400 °C.", "hopping, in the easiest direction": {"prefactor": "2.8e12, 2.8e12, 2.8e12, 2.8e12 (from vibrations of 2.5, 3.4 and 5.9 THz at the site, and 3.1 and 5.9 THz across the saddle)", "note": "The barrier is under 3 kT from 25 °C in r²SCAN+rVV10, PBEsol and RPBE. The motion is then no longer by separate hops, and the rate is only a scale.", "r²SCAN+rVV10": "4.8e11, 6.9e11, 1.0e12, 1.3e12", "PBEsol": "2.5e11, 4.0e11, 7.0e11, 9.5e11", "RPBE": "6.6e11, 8.8e11, 1.2e12, 1.5e12", "fastest_over_slowest": "2.6, 2.2, 1.7, 1.5"}}, "routes_in_r²SCAN+rVV10": {"barrier for hopping, in the easiest direction": "Routes of this height span the whole plane. On the corrected potential one of them has 2 moves, of 0.8 and 1.8 Å, and advances by (-2.5, 0.0) Å."}, "sites_and_saddles_in_r²SCAN+rVV10": {"lowest site": {"place": "0.3 Å from a bridge", "nearest_neighbours_A": "2 Zn at 2.36, 1 Zn at 2.50, 1 Zn at 2.76", "height_over_the_clean_slab's_outermost_atom_A": 1.7, "most_displaced_atom_of_the_slab": "Zn, by 0.39 Å", "adatom's_Bader_charge_e": 0.11, "adatom's_Hirshfeld_moment_muB": 2.0, "cell's_moment_muB": 1.71, "change_in_the_work_function_eV": -0.55, "atoms_around_the_adatom_A": "Co 0.00 0.00 0.00; Zn 1.33 -0.33 -1.92; Zn -1.34 -0.33 -1.91; Zn -0.01 1.89 -1.64; Zn -0.01 -2.43 -1.31; Zn 2.52 1.89 -1.63; Zn -2.53 1.89 -1.64; Zn 2.52 -2.50 -1.71; Zn -2.53 -2.50 -1.71; Cu -0.01 -1.03 -3.96; Zn 3.79 -0.30 -1.71; Zn -3.81 -0.30 -1.71"}, "saddle of the hop": {"energy_over_the_lowest_site_eV": 0.045, "place": "0.2 Å from an hcp hollow (above an atom of the second layer)", "nearest_neighbours_A": "1 Zn at 2.35, 2 Zn at 2.42", "height_over_the_clean_slab's_outermost_atom_A": 1.71, "most_displaced_atom_of_the_slab": "Zn, by 0.25 Å", "adatom's_Bader_charge_e": 0.13, "adatom's_Hirshfeld_moment_muB": 2.03, "cell's_moment_muB": 1.9, "change_in_the_work_function_eV": -0.58, "adatom's_rough_share_of_the_motion_along_the_path": 0.62, "atoms_around_the_adatom_A": "Co 0.00 0.00 0.00; Zn 1.15 0.68 -1.94; Zn -0.19 -1.60 -1.80; Zn -1.49 0.65 -1.80; Zn 2.32 -1.53 -1.51; Zn -0.18 2.79 -1.51; Zn -2.71 -1.55 -1.64; Cu -0.18 -0.09 -3.97; Zn 3.62 0.63 -1.72; Zn 2.34 2.84 -1.72"}}, "clean_surface": {"work_function_eV": {"r²SCAN+rVV10": 4.69, "PBEsol": 4.63, "RPBE": 4.29}, "top_layer's_d_band_centre_from_the_Fermi_level_eV": {"r²SCAN+rVV10": {"Zn": -7.65}}}, "free_atom": {"moment_muB": {"r²SCAN+rVV10": 3.0, "PBEsol": 3.0, "RPBE": 3.0}}, "run_times": ["r²SCAN+rVV10 relaxation of a bulk metal in the DFT code (1 atoms): 8 s on 8 vCPUs (AMD EPYC).", "r²SCAN+rVV10 relaxation of a clean slab (64 atoms): 287 s on 16 vCPUs (AMD EPYC).", "search for sites and paths on the learned potential PET-OMat-S v1.0.0 (65 atoms): 386 s on 8 vCPUs (AMD EPYC).", "r²SCAN+rVV10 single points that steer the search in the DFT code, 9 runs (65 atoms): 163 to 1,163 s each on 16 vCPUs (AMD EPYC, Intel Xeon, Intel Xeon 6975P-C).", "search for sites and paths on the learned potential PET-OMat-S v1.0.0, corrected to the DFT points so far, 3 runs (65 atoms): 88 to 239 s each on 8 vCPUs (AMD EPYC, Intel Xeon).", "r²SCAN+rVV10 points that settle a minimum, and its search for lower states, in the DFT code (65 atoms): 345 s on 16 vCPUs (AMD EPYC).", "r²SCAN+rVV10 points that settle a saddle, and its search for lower states, in the DFT code, 2 runs (65 atoms): 602 to 997 s each on 16 vCPUs (AMD EPYC, Intel Xeon 6975P-C).", "r²SCAN+rVV10 single point of a clean slab, with the search for lower states, in the DFT code (64 atoms): 513 s on 16 vCPUs (Intel Xeon).", "r²SCAN+rVV10 states of a free atom in the DFT code (1 atoms): 152 s on 8 vCPUs (AMD EPYC).", "r²SCAN+rVV10 single points for the adatom's vibrations in the DFT code, 2 runs (65 atoms): 750 to 794 s each on 16 vCPUs (AMD EPYC, Intel Xeon).", "PBEsol relaxation of a bulk metal in the DFT code (1 atoms): 7 s on 8 vCPUs (AMD EPYC).", "PBEsol relaxation of a clean slab, 2 runs (64 atoms): 15 to 143 s each on 16 vCPUs (AMD EPYC).", "PBEsol single point of a clean slab, with the search for lower states, in the DFT code (64 atoms): 170 s on 16 vCPUs (AMD EPYC).", "PBEsol states of a free atom in the DFT code (1 atoms): 26 s on 8 vCPUs (AMD EPYC).", "PBEsol points that settle a minimum, and its search for lower states, in the DFT code (65 atoms): 398 s on 16 vCPUs (AMD EPYC).", "PBEsol points that settle a saddle, and its search for lower states, in the DFT code, 2 runs (65 atoms): 438 to 647 s each on 16 vCPUs (AMD EPYC, Intel Xeon 6975P-C).", "RPBE relaxation of a bulk metal in the DFT code (1 atoms): 6 s on 8 vCPUs (AMD EPYC).", "RPBE relaxation of a clean slab, 2 runs (64 atoms): 15 to 155 s each on 16 vCPUs (AMD EPYC).", "RPBE single point of a clean slab, with the search for lower states, in the DFT code (64 atoms): 149 s on 16 vCPUs (AMD EPYC).", "RPBE states of a free atom in the DFT code (1 atoms): 30 s on 8 vCPUs (AMD EPYC).", "RPBE points that settle a minimum, and its search for lower states, in the DFT code (65 atoms): 380 s on 16 vCPUs (Intel Xeon).", "RPBE points that settle a saddle, and its search for lower states, in the DFT code, 2 runs (65 atoms): 888 to 1,454 s each on 16 vCPUs (Intel Xeon)."]}